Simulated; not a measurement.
{"property": "capture of carriers at a defect's level", "host": "β-Ga₂O₃", "formula": "Ga2O3", "space_group": "C2/m", "defect": "Cl on a site of O next to Li on a site of Ga", "symbol": "Cl_O–Li_Ga", "level": "(+2/+1)", "lies_on": "site 1 of Ga's 2 kinds (4 O at a mean 1.84 Å in the crystal) and site 1 of O's 3 kinds (3 Ga at a mean 1.91 Å in the crystal)", "series": ["Capture at the levels of Cl_O–Li_Ga in β-Ga₂O₃", "Capture at the (+2/+1) level of Cl_O in β-Ga₂O₃, alone and with a neighbouring defect", "Capture at the (+2/+1) level of Li_Ga in β-Ga₂O₃, alone and with a neighbouring defect"], "method": "Every value is calculated by DFT, and not measured, in our plane-wave PAW DFT code. Each is under its method's name: the screened hybrid HSE06; DD-r²SCAN, which is r²SCAN with a share of 1/ε∞ = 0.265 of unscreened exact exchange; the middle-range hybrid HISS; or plain r²SCAN, whose gap is too narrow. The cell has 170 sites, on r²SCAN's lattice, with one mean-value k-point and smooth cutoffs centred on 510 eV (HSE06 and HISS) and 540 eV (DD-r²SCAN and r²SCAN). Each charge's start came from a search of many sites, shapes and spins in r²SCAN and HSE06, on an earlier build. HSE06 relaxed those starts. To find two states that a downhill path joins, one charge's structure is then given the other charge and relaxed. Each method relaxed both states at those spins, and followed each along the line through the minima, with closed shells kept unpolarised. Lower electronic states were searched for at both minima's structures, and not at the other points. The points take a looser SCF tolerance than the default, which moved a test's energy by under 0.2 meV. Where the carrier leaves its orbital on the defect, the difference of the two curves is extended as a straight line. Levels have Kumagai and Oba's correction (Phys. Rev. B 89, 195205), and count from that method's own band edges. The ions beyond the cell are added, as a second vibration that a point charge displaces, to the relaxation energies, Huang–Rhys factors, light, barriers and cross-sections. Cross-sections follow Alkauskas, Yan and Van de Walle (Phys. Rev. B 90, 075202), on each method's anharmonic curves. All take HSE06's electron–phonon coupling with the bands within 26 meV of the edge, uncorrected for the cell's charge, and a point charge's Sommerfeld factor at HSE06's harmonic mean mass. That analysis is by our own code. There is no spin–orbit coupling, dispersion term, vibrational entropy or narrowing of the gap by vibrations.", "lab_check": {"result": "This kind missed most of the marks that were set before it was compared with measurements. Only its levels passed. The figures are HSE06's, mostly for Si, Ge and GaN, and no gate oxide or silicon nitride was checked.", "levels": "Passed in HSE06 and DD-r²SCAN, and missed in the other two. 55 of 57 were found, and missed by 0.13 eV on average (10% of the gap), and by up to 0.67. DD-r²SCAN's missed by 0.13, HISS's by 0.18 and r²SCAN's by 0.28. Differences within a host missed by 0.14 eV, which is 90% of their mean size, though those over 0.2 eV had the right sign in 93% of pairs. The only three in oxides (Ga₂O₃ and ZnO) were all about 0.4 eV too shallow (34 to 71% of their depth). HSE06's gaps of GaN and AlN are 8% too narrow, and the other hybrids' 5 to 16% too wide. Oxides' gaps may be further off.", "relaxation_energies": "Missed. 20 were too large by 0.17 eV on average (53% of the measured mean), as an offset and not a factor, and the other hybrids' were larger still. In GaN about 0.07 eV of that comes from how the measured ones are defined. Changes within a host were good to 28%, and those over 0.1 eV had the right sign in 96% of pairs. Ten phonon energies were 37% too low, largely as they leave out the ions beyond the cell.", "light": "Missed. All 16 energies were too low, by 0.45 eV on average (17%; DD-r²SCAN's missed by 12% and HISS's by 11%) and by up to 1.3 in ZnO, though changes over 0.2 eV within a host all had the right sign. Ten widths in GaN were within 11% on average, but their order was unreliable.", "cross_sections": "Missed badly. 30 of 44 got a value. The 16 that release under three times their relaxation energy were off by a median factor of 10, and by up to 10⁵. The other 14 were off by a median factor of about 6,000, and by up to 10¹⁰ or more, nearly all too low, as were all 7 at attractive centres.", "barriers": "Missed. The cross-sections' own had a value for only 11, which missed by 0.02 eV on average, or as much as their size. Of the 16 classical barriers on the curves, 8 were under 0.1 eV, and the rest were 0.12 to 2.3 eV. So a high barrier or a small cross-section here doesn't show that the real capture is slow."}, "known_error": "A random sample, of 69 levels of 25 defects, was repeated in HSE06 in a cell about twice as large, at one k-point. In gaps over 2 eV the levels moved by 0.3% of the gap on average, the relaxation energies by 1.5% of their mean and the barriers by 5% of theirs. In narrower gaps those were 1.3%, 7% and 27%, the last mostly in a few cases. Cross-sections typically moved under twofold, but at worst by over 10⁵ (in Ge). By the later, fuller set of those repeats, about one in nine distances between the minima, and one in seven Huang–Rhys factors, moved by 10% or more. Searching 26 crossings in all coordinates changed their barriers by about 20% of their mean, and lowered 5 by over 0.1 eV. In a small cell, VASP's HSE06 repeated 172 sums of the two relaxation energies to 0.3% of their mean in the wider gaps, and to 0.5% in the narrower. In one more it ended in another electronic state, and was 55% higher. A barrier that rests on an extended curve is rough. Searching 61 defects again, with three times the random moves, found a lower state at 7 of their 183 stable charges (4%).", "definitions": "Q is the mass-weighted distance along the straight line from the higher charge's minimum (x = 0) to the lower's (x = 1). A charge's relaxation energy is its energy at the other's structure above its own minimum. Its phonon energy is from the cell's curvature along Q about that minimum, and its Huang–Rhys factor counts the phonons in its relaxation. A barrier on the curves is the least classical energy at which the two states meet, with the carrier at its band's edge. Tunnelling or a crossing off the line can make a real activation energy far lower, and a repulsive centre's field adds to it. Marcus's is (released − λ)²/4λ, for the mean relaxation energy λ, where the two are within twofold. A capture is inverted if it releases more than the final charge's relaxation energy. Light's energies are vertical ones, between the level and that band's edge. They're given where they lie in the gap and both charges keep the carrier on the defect, and don't show that it glows. A width is at half height, for a Gaussian. It takes one vibration along the line for all those in the cell, and so is narrower than they would give wherever soft and stiff ones both take part. A cross-section is for direct capture by many phonons alone, into one final structure, and is the coefficient over √(3kT/m), with the density-of-states mass. It leaves out capture through excited or hydrogen-like states, other vibrations, Auger capture and light, so a real one can be far larger. The carrier is taken to be in its band, though many oxides trap holes by themselves. A host's atom between the sites, with an empty site beside it, has sometimes just swung aside by about 1 Å, with its bonds whole. A small v is a vacancy.", "notes_with_values_in_HSE06_unless_they_name_another_method": ["In this host HSE06 traps a hole with no defect, about 0.24 eV from its band's edge. So a defect binds one only by as much as its level is deeper than that.", "Some of these results are doubtful; see the notes after them."], "band_gap_eV": {"HSE06": 4.21, "DD-r²SCAN": 5.54, "HISS": 5.39, "r²SCAN": 3.02}, "level_above_valence_band_eV": {"HSE06": 0.65, "DD-r²SCAN": 1.09, "HISS": 1.22, "r²SCAN": -0.49}, "distance_between_the_minima_u½Å": {"HSE06": 4.08, "DD-r²SCAN": 4.41, "HISS": 4.56, "r²SCAN": 3.9}, "longest_move_of_an_atom_Å": {"HSE06": 0.57, "DD-r²SCAN": 0.61, "HISS": 0.63, "r²SCAN": 0.54}, "part_of_each_relaxation_energy_from_ions_beyond_the_cell_eV": 0.3, "states": [{"charge": 2, "net_spin_μB": 1, "structure_in_HSE06": "One Cl lies 0.34 Å from a 3-fold site of O, with 1 Li at 2.20 Å, 2 Ga at 2.34 to 2.37 Å and 6 O at 2.94 to 3.01 Å. One Li lies 0.64 Å from a 4-fold site of Ga, with 3 O at 1.78 to 1.89 Å and 1 Cl at 2.20 Å. Those two atoms are 2.20 Å apart. Of the host's other atoms, these have drawn together: O–O from 2.81 to 1.46 Å.", "relaxation_is_a_rough_one_from_an_extended_curve_in": "HSE06, DD-r²SCAN and HISS", "relaxation_energy_eV": {"HSE06": 4.73, "DD-r²SCAN": 5.98, "HISS": 6.69}, "phonon_energy_meV": {"HSE06": 83, "DD-r²SCAN": 84, "HISS": 90}, "Huang_Rhys_factor": {"HSE06": 57.0, "DD-r²SCAN": 71.0, "HISS": 75.0}}, {"charge": 1, "net_spin_μB": 2, "structure_in_HSE06": "One Cl lies 0.34 Å from a 3-fold site of O, with 1 Li at 2.25 Å, 2 Ga at 2.35 Å and 8 O at 2.93 to 3.04 Å. One Li lies 0.67 Å from a 4-fold site of Ga, with 3 O at 1.78 to 1.84 Å and 1 Cl at 2.25 Å. Those two atoms are 2.25 Å apart.", "relaxation_is_a_rough_one_from_an_extended_curve_in": "HSE06, DD-r²SCAN and HISS", "relaxation_energy_eV": {"HSE06": 4.18, "DD-r²SCAN": 4.53, "HISS": 4.79}, "phonon_energy_meV": {"HSE06": 29, "DD-r²SCAN": 30, "HISS": 31}, "Huang_Rhys_factor": {"HSE06": 140.0, "DD-r²SCAN": 140.0, "HISS": 150.0}}], "electron_capture": {"reaction": "Cl_O–Li_Ga(+2) + e⁻ → Cl_O–Li_Ga(+1)", "centre": "attractive", "energy_released_eV": {"HSE06": 3.55, "DD-r²SCAN": 4.46, "HISS": 4.17, "r²SCAN": 3.51}, "barrier_rests_on_an_extended_curve_in": "HSE06, DD-r²SCAN and HISS", "barrier_on_the_curves_eV": {"HSE06": 0.03, "DD-r²SCAN": 0.0, "HISS": 0.03}, "Marcus's_barrier_eV": {"HSE06": 0.05, "DD-r²SCAN": 0.03, "HISS": 0.11}, "no_cross_section": "No usable electron–phonon coupling was obtained."}, "hole_capture": {"reaction": "Cl_O–Li_Ga(+1) + h⁺ → Cl_O–Li_Ga(+2)", "centre": "repulsive", "energy_released_eV": {"HSE06": 0.65, "DD-r²SCAN": 1.09, "HISS": 1.22, "r²SCAN": -0.49}, "barrier_rests_on_an_extended_curve_in": "HSE06, DD-r²SCAN and HISS", "Marcus's_barrier_eV": {"HSE06": 0.81, "DD-r²SCAN": 0.83, "HISS": 0.89}, "no_cross_section": "No usable electron–phonon coupling was obtained."}, "agreement_between_methods": {"the_level_lies": {"in the gap's lower half": "HSE06, DD-r²SCAN and HISS", "outside the gap": "r²SCAN"}, "the_lower_barrier_on_the_curves_is": {"the electron's": "HSE06, DD-r²SCAN and HISS"}, "the_electron's_capture_is": {"not inverted": "HSE06, DD-r²SCAN and HISS"}, "the_hole's_capture_is": {"not inverted": "HSE06, DD-r²SCAN and HISS"}, "range_of_λ_among_the_hybrids_as_percent_of_its_mean": 25}, "atoms_in_HSE06": {"orbital_that_takes_the_carrier": "By Löwdin's projections at x = 0.4 and one k-point, which can make like atoms differ, it has 47% on O3 (mostly p) and 38% on O4 (mostly p), and 1% on the half of the atoms that is furthest from the defect.", "bonds_and_near_distances_that_change_most_Å_from_+2_to_+1": ["O3–O4 1.461 → 2.429", "Ga4–O4 2.384 → 2.039", "Ga3–O4 2.033 → 1.860", "Ga6–O3 2.150 → 1.990", "Ga7–O4 2.003 → 1.863", "Ga5–O3 2.028 → 1.895"], "columns": "atom | place at x = 0, in Å from the defect's middle | move to x = 1, in Å | moments at x = 0 and 1, in μB | Bader charges likewise", "nearest_atoms": ["Cl1 | 0.34 -0.03 1.04 | 0.02 0.01 0.01 | 0.01 0.02 | -0.67 -0.66", "Li1 | -0.34 0.03 -1.04 | -0.03 -0.05 -0.02 | 0.00 0.01 | 0.88 0.88", "O1 | 1.24 -0.06 -1.85 | -0.02 0.04 0.00 | 0.00 0.00 | -1.37 -1.37", "O2 | -1.29 1.58 -0.87 | 0.01 -0.01 -0.02 | 0.75 0.74 | -0.85 -0.86", "O3 | -1.18 -1.62 -1.45 | -0.10 0.00 0.56 | 0.00 0.74 | -0.71 -0.85", "Ga1 | -0.18 -1.65 2.64 | 0.00 -0.01 0.01 | 0.00 0.00 | 2.02 2.02", "Ga2 | -0.19 1.62 2.67 | 0.01 0.00 -0.01 | 0.00 0.00 | 2.02 2.01", "O4 | -0.89 -1.59 -2.88 | 0.17 0.06 -0.37 | 0.00 0.16 | -0.74 -1.25", "O5 | 2.68 1.52 0.13 | 0.01 0.00 -0.01 | 0.00 0.00 | -1.34 -1.34", "O6 | 2.70 -1.57 0.12 | -0.01 0.01 0.01 | 0.00 0.00 | -1.34 -1.34", "Ga3 | -1.79 0.04 -3.69 | 0.09 -0.06 -0.03 | 0.00 0.00 | 1.96 1.97", "Ga4 | 1.48 -1.51 -3.10 | -0.17 0.01 -0.01 | 0.00 0.00 | 2.03 2.05", "Ga5 | -0.17 -3.09 -0.47 | -0.02 -0.01 0.07 | 0.00 0.01 | 1.98 1.98", "Ga6 | -3.29 -1.53 -1.09 | 0.04 -0.02 0.03 | 0.00 0.01 | 2.04 2.05", "Ga7 | -1.78 -3.18 -3.71 | 0.12 0.11 0.00 | 0.00 0.00 | 1.97 1.98"]}, "curves_in_HSE06": {"columns": "x | Q in u½Å | the cell's energy in eV above its own minimum, of Cl_O–Li_Ga(+2) | of Cl_O–Li_Ga(+1). Brackets mark a point that the curve leaves out, as one charge's electrons are changing their state there or before it, and a dash one that wasn't obtained.", "points": ["-0.34 | -1.38 | 2.668 | (6.356)", "-0.27 | -1.10 | 1.451 | (5.138)", "-0.19 | -0.78 | 0.624 | (4.309)", "-0.14 | -0.57 | 0.308 | (3.991)", "0.00 | 0.00 | 0.000 | (3.615)", "0.20 | 0.82 | 0.340 | 2.100", "0.40 | 1.63 | 0.968 | 0.925", "0.60 | 2.45 | (1.324) | 0.332", "0.80 | 3.26 | (1.092) | 0.071", "1.00 | 4.08 | (1.016) | 0.000", "1.27 | 5.19 | (1.119) | 0.117", "1.62 | 6.59 | (1.597) | 0.617", "1.92 | 7.82 | (2.365) | 1.409", "2.23 | 9.10 | (3.519) | 2.594"]}, "host_crystal": {"primitive_cell_Å": ["0.0000 3.0398 0.0000", "-1.3888 0.0000 5.6410", "6.1283 -1.5199 0.0022"], "supercell_matrix": [[-2, -2, -1], [-4, 1, 0], [1, -1, -2]], "nearest_image_Å": 12.6, "means_over_directions_in_r²SCAN": {"optical_permittivity": 3.78, "static_permittivity": 11.0, "mean_longitudinal_optical_phonon_meV": 80}, "masses_of_one_band_and_valley_in_HSE06": {"electron": {"density_of_states": 0.27, "harmonic_mean": 0.27}, "hole": {"density_of_states": 3.7, "harmonic_mean": 3.6}}}, "notes_on_the_results": {"notes_with_values_in_HSE06_unless_they_name_another_method": ["In DD-r²SCAN and HISS the carrier changes its orbital on the defect between the minima. The curves keep to one orbital, so barriers beyond that change are less sure.", "In DD-r²SCAN and HISS an atom moves by over 0.6 Å, so one straight vibration describes the change only roughly.", "In r²SCAN the level lies outside the gap, so one of the two charges would give up its carrier to a band.", "In r²SCAN the two states didn't keep one localised orbital and their own minima along the line, so there are no curves."]}, "run_times": ["HSE06 relaxation and search for lower electronic states in our DFT code, 3 runs (170 atoms): 29 to 34 s each on one H100.", "HSE06 in our DFT code: both charges' relaxations, the points of both curves, and the searches for lower electronic states (170 atoms): 316 s on one H100.", "HSE06 relaxation of the perfect supercell, and band edges in the primitive cell, in our DFT code (170 atoms): 19 s on one H200.", "DD-r²SCAN in our DFT code: both charges' relaxations, the points of both curves, and the searches for lower electronic states (170 atoms): 497 s on one H100.", "DD-r²SCAN relaxation of the perfect supercell, and band edges in the primitive cell, in our DFT code (170 atoms): 17 s on one H200.", "HISS in our DFT code: both charges' relaxations, the points of both curves, and the searches for lower electronic states (170 atoms): 400 s on one H100.", "HISS relaxation of the perfect supercell, and band edges in the primitive cell, in our DFT code (170 atoms): 51 s on one H200.", "r²SCAN in our DFT code: both charges' relaxations, the points of both curves, and the searches for lower electronic states (170 atoms): 1,295 s on 32 vCPUs (AMD EPYC 9755).", "r²SCAN relaxation of the perfect supercell, and band edges in the primitive cell, in our DFT code (170 atoms): 20 s on 32 vCPUs (AMD EPYC)."]}